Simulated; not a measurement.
{"formula": "CdIn2Te4", "space_group": "I-4", "property": "an insulator's gap by self-consistent GW, the same whatever the starting functional", "method": {"name": "QSGW, starting from the crystal as relaxed in r²SCAN+rVV10", "program": "VASP 6.6.1; our DFT code", "as_run": ["QSGW, by VASP on top of our DFT code's G₀W₀, on the structure that r²SCAN+rVV10 relaxed in our DFT code, without spin–orbit coupling or phonons. Starting from HSE06, the levels and orbitals are iterated in both G and the screening."], "by_quantity": ["band gap, least direct gap: QSGW"], "in_general": "Quasiparticle self-consistent GW iterates the levels and orbitals until they reproduce themselves, so it doesn't depend on the starting functional. Its screening lacks the attraction between electrons and holes and is too weak, so its gaps were 0.55 eV wider than measured ones on average over 154 crystals (Großmann and colleagues, 2025). Spin–orbit coupling and phonons, which both narrow gaps, are left out. Our DFT code calculates the first step and VASP the further cycles. Our own scripts extrapolate the first step in plane waves and k-points, add the cycles' change, corrected for their coarse mesh, and interpolate onto denser bands."}, "notes": ["QSGW, by VASP on top of our DFT code's G₀W₀, on the structure that r²SCAN+rVV10 relaxed in our DFT code, without spin–orbit coupling or phonons. Starting from HSE06, the levels and orbitals are iterated in both G and the screening."], "structure": {"cell": {"a": 6.292, "c": 12.475}, "sites": [["Cd", "2a", 0, 0, 0], ["In", "2b", 0, 0, 0.5], ["In", "2c", 0, 0.5, 0.25], ["Te", "8g", 0.2236, 0.2721, 0.6376]], "relaxed_in": "r²SCAN+rVV10", "starting_structure": "a measured one from the Crystallography Open Database"}, "values": {"band_gap_by_QSGW_in_eV": 2.11, "least_direct_gap_by_QSGW_in_eV": 2.11}, "notes_on_the_results": {"notes": ["Band gap by QSGW: 2.11 eV, direct, at Γ.", "Between the two edge states HSE06 gives a gap of 1.67 eV, one step of GW from it gives 1.99 and QSGW gives 2.11.", "Spin–orbit coupling narrows r²SCAN's gap by 0.27 eV, which isn't included."], "on_the_method": {"caveats": ["The numerical error is about ±0.08 eV, its largest part from the first step's extrapolations."], "uncertainty_of_the_calculation": {"band gap": "0.08 eV"}}}, "run_times": {"this_calculation": ["Our DFT code, G₀W₀@HSE06 quasiparticle energies with their ground state (7 atoms, 32 k-points, 616 bands, 100 eV screening cutoff): 59 s on 16 vCPUs (AMD EPYC).", "Our DFT code, G₀W₀@HSE06 quasiparticle energies with their ground state (7 atoms, 4×4×4 k-mesh, 616 bands, 100 eV screening cutoff): 86 s on 60 vCPUs (AMD EPYC).", "Our DFT code, G₀W₀@r²SCAN quasiparticle energies with their ground state, 3 runs (7 atoms, 4 k-points): from 13 s (616 bands, 100 eV screening cutoff) to 39 s (1,251 bands, 165 eV screening cutoff) on 4 vCPUs (Intel Xeon), summing to 74 s.", "Our DFT code, G₀W₀@r²SCAN quasiparticle energies with their ground state (7 atoms, 4 k-points, 2,413 bands, 260 eV screening cutoff): 40 s on 16 vCPUs (AMD EPYC).", "Our DFT code, r²SCAN+rVV10 single point with band energies, 2 runs (7 atoms, 36 k-points): 5 s (bands at 2 k-points) and 10 s (bands at 9 k-points) on 4 vCPUs.", "Our DFT code, r²SCAN single point, 2 runs (7 atoms): 8 s (36 k-points) and 15 s (144 k-points) on 4 vCPUs (Intel Xeon).", "Our DFT code, r²SCAN single point with band energies, 2 runs (7 atoms, 36 k-points): 8 s (bands at 3 k-points) and 20 s (bands at 49 k-points) on 4 vCPUs (Intel Xeon).", "Our DFT code, r²SCAN+SOC single point with band energies (7 atoms, 36 k-points, with a search for the band edges over many further k-points): 12 s on 16 vCPUs (AMD EPYC)."]}}